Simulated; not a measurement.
{"formula": "IBr", "space_group": "Cmcm", "property": "relaxed structure and formation energy", "method": {"name": "r²SCAN+rVV10", "program": "dft", "known_error": "On crystals of molecules or chains in our tests, it missed measured formation enthalpies by 0.07 eV per atom and volumes by 3% on average. Its competing phases and elements may have used any of our builds. Put on one zero, their energies agreed within 0.13 meV per atom in nine of ten, but about one magnetic run in fifty ended in another state."}, "notes": ["The values with spin–orbit coupling rest on a further run, with no atom moved. All the others leave it out.", "The hull is built from a list of measured and predicted phases of these elements, in the same method. Most of those were relaxed by a learned potential and then loosely by DFT, which in a few left the potential's cell as it was.", "The gap of a halide in r²SCAN+rVV10 is typically 25 to 35% too narrow, by our tests."], "structure": {"cell": {"a": 6.885, "b": 4.889, "c": 8.668}, "sites": [["I", "4a", 0, 0, 0], ["Br", "4c", 0, 0.3367, 0.25]], "relaxed_in": "r²SCAN+rVV10", "before_relaxation": {"source": "a calculated one from the Alexandria database", "space_group": "Cmcm", "cell": {"a": 8.247, "b": 5.403, "c": 8.828}, "sites": [["I", "4a", 0, 0, 0], ["Br", "4c", 0, 0.2986, 0.25]]}}, "values": {"formation_energy_eV_per_atom": -0.07, "energy_above_hull_meV_per_atom": 0, "cohesive_energy_eV_per_atom": 1.54, "band_gap_eV": 1.63, "gap_is_direct": false, "least_direct_gap_eV": 1.71, "density_g_per_cm3": 4.71, "volume_Å3_per_atom": 36.48, "magnetic_order": "none", "formation_energy_with_spin_orbit_eV_per_atom": -0.077, "band_gap_with_spin_orbit_eV": 1.58, "least_direct_gap_with_spin_orbit_eV": 1.63, "dimensions_of_bonding": 1, "is_polar": false, "nearest_neighbours_Å": {"I–Br": 2.72}, "neighbours": {"I": "2 Br at 2.72 Å (180° apart)", "Br": "2 I at 2.72 Å (106° apart)"}, "lowest_mixture_of_other_formulas": [{"formula": "IBr2", "space_group": "P-1", "share_of_atoms": 0.6, "formation_energy_eV_per_atom": -0.048, "structure_is_by_analogy": true}, {"formula": "I3Br", "space_group": "Pmmn", "share_of_atoms": 0.4, "formation_energy_eV_per_atom": -0.052, "structure_is_by_analogy": true}], "energy_above_that_mixture_meV_per_atom": -21}, "measured": ["Measured on IBr (orthorhombic, Cmc21): density 4.416 g/cm³ (279 K).", "Measured on IBr (orthorhombic, Cmc21): density 4.3 g/cm³ (298 K).", "Measured on IBr (Cmc21): formation enthalpy -10.5 kJ/mol (298 K).", "Measured on IBr (Cmc21): formation enthalpy -2.5 kcal/mol (298 K).", "Measured on IBr (Cmc21): formation enthalpy -2.5 kcal/mol (from solid iodine and liquid bromine, calorimetry)."], "notes_on_the_results": {"notes": ["DFT reaches this structure both by itself and after a learned potential has taken the relaxation's first steps. No distortion of lower symmetry was looked for, except any that an order of spins or orbitals brings, so the crystal may be unstable against one.", "The strongest bonds, judged by their lengths, form chains, and the shortest contact between those is I–Br at 3.90 Å.", "The formation energy is relative to solid I₂ and solid Br₂.", "Another structure of this formula, one built by analogy in space group P2_1/c, lies 14 meV per atom above the crystal.", "No moments survive from a start with parallel spins.", "The band gap is indirect, from the zone-boundary point k = (1, 0, 0) to a point near k = (0, 0.2, 0). The least direct gap lies at a point near k = (1, 0.13, 0). Here k is in the reciprocal axes of the conventional cell."]}, "run_times": {"relaxation_and_ground_state": ["The learned potential PET-MAD, first guess at the structure, which DFT may not use (4 atoms): 13 s on 4 vCPUs (Intel Xeon).", "r²SCAN+rVV10 single point, 3 runs (4 atoms): from 3 s (48 k-points) to 6 s (48 k-points, spin-polarised) on 4 vCPUs (AMD EPYC), summing to 15 s.", "r²SCAN+rVV10 relaxation, 4 runs (4 atoms): from 6 s (32 k-points, 6 steps) to 12 s (288 k-points, 6 steps) on 4 vCPUs (AMD EPYC), summing to 35 s.", "r²SCAN+rVV10 single point with band energies, 2 runs (4 atoms, 64 k-points): 5 s (bands at 40 k-points) and 6 s (bands at 93 k-points) on 4 vCPUs (AMD EPYC).", "r²SCAN+rVV10+SOC single point with band energies (4 atoms, 48 k-points, bands at 13 k-points): 8 s on 4 vCPUs (AMD EPYC).", "Together these used 5.5 vCPU-minutes."]}}